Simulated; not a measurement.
{"material": "amorphous SiO₂/largely crystalline HfO₂ with an oxide layer of 75% B and 25% P", "family": "dipole layers between amorphous silica and largely crystalline hafnia", "design": {"dopant": "P", "codopant": "B", "share": 75}, "added_cations_1e14_per_cm2": {"B": 5.44, "P": 1.81}, "method": "Learned potentials made this structure. NEP89 quenched the two films, and PET-MAD relaxed them, and then, with every mass set to 25 u, melted the middle of the stack at 5000 K, held it at 3200 K for 4.5 ps, cooled it to 1400 K in 9 ps and then to 100 K, and relaxed it. r²SCAN at 500 eV (PAW, Γ point, dipole correction) then relaxed it for up to 12 steps, towards 0.12 eV/Å. Atoms tagged 0 stayed where the potentials put them, and those tagged 2 moved as one body. The undoped stacks' and crystalline oxides' values were calculated beforehand in the DFT code, with the same PAW files. A threshold shift is the vacuum step of a blank, which is the same stack with a layer of HfO₂, less this stack's. In trials with P alone, no chain of bonds joined the silica to the hafnia in 3 of 16 cells. The shift of such a cell is that of two separate faces with the oxide between them, and not of a bonded gate stack.", "check_against_measurements": "This method missed its check: for six elements, differences between mean shifts were 0.32 V off, where 0.25 was allowed and predicting no change gives 0.44. That supports a large change's direction, and not its size. The other quantities are unchecked. No measured shift was compared for B. No measured shift was compared for P.", "limits": "There is no silicon channel, gate metal or fixed charge, and the layer was put at the interface by hand. The potentials have no explicit long-range electrostatics. PET-MAD's energies favour large dipoles more than r²SCAN's do, so it probably exaggerates differences between layers. The slab's free faces can set its gap. The melt's height is fixed by an assumed volume for each oxide, which the added thickness mostly repeats.", "note": "This is one small glass. Its step scatters from glass to glass by 0.6 to 1.2 V, depending on the layer, so only the mean of many is a prediction. A state's shares are as the DFT code divides it among the atoms, and another division would give other shares.", "zero_of_the_shifts": "The blank only adds HfO₂ to HfO₂, which should shift nothing, yet its vacuum step lies 0.26 ± 0.05 V from that of the stack with no layer, for an unknown cause. So the zero of these shifts is unsure by about that much, and those from the blank were mostly more negative than the measured ones.", "threshold_shift_of_all_cells_V": {"mean": -0.31, "standard_error": 0.099, "cells": 124, "mean_from_the_stack_with_no_layer": -0.061}, "r2SCAN": {"vacuum_step_hafnia_less_silica_eV": -1.171, "slab_gap_eV": 4.389, "highest_filled_state_shares": {"O": 0.94, "Si": 0.0, "Hf": 0.06, "B": 0.0, "P": 0.0}, "lowest_empty_state_shares": {"O": 0.39, "Si": 0.0, "Hf": 0.61, "B": 0.0, "P": 0.0}, "threshold_shift_V": 0.081, "largest_force_left_eV_per_angstrom": 0.074, "dopants": {"B": {"effective_coordination_number": 2.96, "oxygen_bond_angstrom": 1.369, "share_of_its_oxygens_on_Si": 0.18, "share_of_its_oxygens_on_Hf": 0.65}, "P": {"effective_coordination_number": 3.98, "oxygen_bond_angstrom": 1.534, "share_of_its_oxygens_on_Si": 0.0, "share_of_its_oxygens_on_Hf": 0.75}}, "Si_O_Si_bridges": 46, "oxygens_on_one_Si": 4, "O_O_bonds": 0}, "structure_from_the_learned_potentials": {"cell_angstrom": [10.5, 10.5, 29.0], "elements": "O O O Si O O Si Si O O O O O O Si O O Si Si O O O Si O O Si Si Si Si O O O Si Si O O O O O O O O O Si O Si O O O O O O Si Si Si O Si O Si O Si O O Si O Si Si O O O O O O O Hf Hf O O O Hf O O O Hf O Hf Hf O O O O Hf O Hf O O Hf O Hf O Hf O O Hf O Hf O O O O O O Hf O O O O Hf Hf Hf O O O O O Hf O Hf O O O Hf Hf Hf O O Hf O Hf O O O O O O B O O O O O B P O O O O B P O O O B B O B", "tags": "0101010001001100011110011111000000101000011100110011001110000000111100112121111221111222211111112111122221221222211122112221111212112112212211211111111111111111111111", "positions_angstrom": [[1.491, 1.993, 8.671], [2.017, 4.336, 9.914], [9.067, 2.102, 5.165], [4.689, 8.806, 11.611], [9.126, 8.83, 7.323], [2.039, 5.956, 12.056], [10.117, 4.784, 8.047], [3.852, 3.66, 6.334], [1.049, 8.034, 7.389], [4.882, 8.636, 10.016], [8.272, 7.332, 5.322], [5.706, 0.946, 7.892], [7.339, 2.16, 9.585], [0.32, 10.128, 8.907], [5.2, 6.271, 6.949], [8.322, 10.027, 5.127], [3.523, 3.583, 7.894], [0.671, 0.995, 9.675], [1.883, 4.48, 11.516], [0.388, 4.041, 11.957], [8.728, 8.854, 11.489], [2.605, 4.09, 5.422], [10.39, 8.672, 8.325], [1.62, 0.748, 10.958], [9.37, 6.24, 11.651], [8.39, 2.117, 10.82], [7.514, 9.906, 11.243], [9.6, 4.688, 11.201], [1.323, 4.971, 5.796], [8.034, 4.657, 5.519], [4.728, 7.453, 5.943], [4.507, 6.543, 8.396], [7.152, 0.854, 8.643], [3.943, 8.838, 6.239], [2.531, 7.607, 9.992], [4.949, 4.838, 6.244], [9.894, 4.731, 9.614], [9.481, 3.463, 7.343], [6.614, 1.457, 5.446], [8.233, 0.871, 7.424], [0.058, 4.29, 5.057], [7.302, 10.067, 9.63], [3.998, 1.419, 12.162], [3.835, 7.879, 9.042], [1.112, 4.947, 7.424], [1.286, 8.006, 5.777], [9.839, 1.729, 10.206], [3.785, 2.504, 10.131], [4.82, 10.1, 5.812], [6.773, 6.34, 7.21], [8.422, 3.602, 11.486], [10.115, 7.722, 9.604], [9.26, 3.594, 5.726], [5.319, 1.043, 6.302], [2.658, 3.081, 9.107], [4.001, 7.428, 12.174], [2.606, 0.55, 12.228], [9.29, 6.03, 7.407], [9.034, 8.709, 5.698], [0.013, 8.662, 5.049], [8.076, 6.075, 6.326], [2.578, 8.879, 5.388], [1.52, 6.485, 5.299], [8.101, 0.973, 5.801], [6.146, 9.4, 12.024], [2.396, 7.463, 11.628], [9.875, 7.736, 11.203], [4.349, 7.428, 15.525], [3.565, 8.89, 7.818], [4.25, 2.17, 5.906], [3.263, 9.587, 11.973], [7.926, 0.889, 11.8], [6.991, 5.286, 23.245], [4.018, 2.924, 14.712], [4.279, 5.524, 23.345], [5.496, 0.814, 18.369], [9.926, 3.62, 15.993], [4.709, 9.406, 17.797], [4.694, 2.636, 17.409], [4.396, 1.621, 23.384], [8.303, 0.172, 23.387], [2.422, 0.696, 16.373], [3.54, 0.906, 19.079], [9.007, 9.83, 19.683], [2.264, 5.767, 17.999], [7.061, 7.214, 22.558], [1.497, 3.48, 21.776], [5.358, 7.236, 23.778], [0.077, 3.404, 23.364], [0.585, 9.812, 19.561], [0.545, 6.437, 15.516], [0.846, 10.313, 17.567], [2.198, 8.794, 17.527], [6.318, 8.04, 18.604], [8.504, 0.995, 20.971], [8.959, 5.136, 17.408], [9.654, 8.994, 23.18], [0.763, 1.86, 18.197], [0.562, 5.121, 16.918], [1.974, 3.544, 16.571], [5.674, 3.339, 15.777], [8.12, 7.972, 23.951], [8.406, 6.097, 21.414], [9.269, 5.023, 22.938], [5.786, 1.87, 21.951], [2.738, 2.64, 18.331], [2.81, 2.03, 22.303], [4.99, 5.311, 21.53], [6.841, 2.123, 19.049], [2.425, 4.936, 22.782], [3.074, 10.413, 23.544], [8.578, 8.927, 21.47], [6.481, 3.792, 21.796], [6.744, 10.022, 19.518], [3.354, 9.476, 21.172], [7.53, 3.508, 16.394], [10.352, 6.683, 23.424], [4.269, 8.85, 23.014], [3.438, 9.191, 15.907], [0.241, 8.18, 14.771], [4.726, 3.571, 23.859], [5.587, 10.431, 23.504], [8.114, 3.211, 22.843], [8.477, 8.041, 18.946], [0.165, 6.196, 18.767], [8.607, 5.955, 19.349], [1.985, 7.116, 20.031], [9.481, 1.716, 22.721], [7.327, 9.834, 14.569], [0.302, 0.266, 23.332], [2.33, 3.599, 19.919], [2.331, 2.216, 15.068], [6.923, 0.031, 21.879], [3.265, 8.736, 19.299], [9.19, 2.87, 18.872], [2.972, 7.264, 23.24], [1.783, 0.134, 21.811], [10.309, 9.39, 16.212], [1.389, 6.741, 22.033], [5.894, 8.685, 21.611], [0.499, 1.713, 21.268], [0.201, 5.088, 21.382], [0.931, 8.71, 22.147], [6.533, 7.533, 14.247], [8.838, 8.102, 14.078], [1.524, 6.345, 18.958], [0.82, 8.105, 11.996], [6.758, 6.17, 18.993], [9.332, 0.616, 18.079], [4.646, 7.494, 19.483], [1.81, 0.999, 13.542], [8.754, 4.039, 16.549], [6.271, 0.323, 15.156], [6.562, 7.49, 16.659], [2.098, 8.812, 14.559], [5.741, 5.387, 15.39], [6.53, 0.421, 16.665], [7.591, 8.473, 14.313], [5.782, 6.908, 15.486], [7.682, 3.994, 20.162], [4.865, 10.25, 14.898], [6.406, 1.724, 14.6], [9.896, 1.833, 18.388], [3.676, 2.542, 11.482], [3.008, 3.528, 12.177], [7.871, 2.905, 19.333]]}, "structure_after_r2SCAN": {"cell_angstrom": [10.5, 10.5, 29.0], "elements": "O O O Si O O Si Si O O O O O O Si O O Si Si O O O Si O O Si Si Si Si O O O Si Si O O O O O O O O O Si O Si O O O O O O Si Si Si O Si O Si O Si O O Si O Si Si O O O O O O O Hf Hf O O O Hf O O O Hf O Hf Hf O O O O Hf O Hf O O Hf O Hf O Hf O O Hf O Hf O O O O O O Hf O O O O Hf Hf Hf O O O O O Hf O Hf O O O Hf Hf Hf O O Hf O Hf O O O O O O B O O O O O B P O O O O B P O O O B B O B", "tags": "0101010001001100011110011111000000101000011100110011001110000000111100112121111221111222211111112111122221221222211122112221111212112112212211211111111111111111111111", "positions_angstrom": [[1.491, 1.993, 8.671], [2.11, 4.327, 9.984], [9.067, 2.102, 5.165], [4.834, 8.675, 11.558], [9.126, 8.83, 7.323], [2.219, 5.91, 12.175], [10.117, 4.784, 8.047], [3.852, 3.66, 6.334], [1.049, 8.034, 7.389], [4.936, 8.673, 9.951], [8.272, 7.332, 5.322], [5.706, 0.946, 7.892], [7.356, 2.154, 9.594], [0.315, 10.147, 8.839], [5.2, 6.271, 6.949], [8.322, 10.027, 5.127], [3.523, 3.583, 7.894], [0.679, 0.97, 9.658], [1.982, 4.445, 11.597], [0.45, 4.084, 11.986], [8.822, 8.839, 11.579], [2.605, 4.09, 5.422], [10.39, 8.672, 8.325], [1.578, 0.58, 10.954], [9.401, 6.225, 11.582], [8.422, 2.108, 10.821], [7.609, 9.885, 11.263], [9.659, 4.673, 11.197], [1.323, 4.971, 5.796], [8.034, 4.657, 5.519], [4.728, 7.453, 5.943], [4.507, 6.543, 8.396], [7.152, 0.854, 8.643], [3.943, 8.838, 6.239], [2.606, 7.525, 10.014], [4.949, 4.838, 6.244], [9.957, 4.68, 9.612], [9.481, 3.463, 7.343], [6.614, 1.457, 5.446], [8.233, 0.871, 7.424], [0.058, 4.29, 5.057], [7.379, 10.07, 9.643], [3.91, 1.179, 12.091], [3.855, 7.877, 9.037], [1.112, 4.947, 7.424], [1.286, 8.006, 5.777], [9.872, 1.726, 10.211], [3.756, 2.39, 10.126], [4.82, 10.1, 5.812], [6.773, 6.34, 7.21], [8.479, 3.589, 11.493], [10.144, 7.757, 9.622], [9.26, 3.594, 5.726], [5.319, 1.043, 6.302], [2.671, 3.07, 9.12], [4.252, 7.254, 12.064], [2.564, 0.263, 12.189], [9.29, 6.03, 7.407], [9.034, 8.709, 5.698], [0.013, 8.662, 5.049], [8.076, 6.075, 6.326], [2.578, 8.879, 5.388], [1.52, 6.485, 5.299], [8.101, 0.973, 5.801], [6.236, 9.339, 12.013], [2.563, 7.437, 11.67], [9.971, 7.72, 11.234], [4.909, 6.343, 15.548], [3.565, 8.89, 7.818], [4.25, 2.17, 5.906], [3.256, 9.284, 11.945], [7.977, 0.881, 11.808], [7.643, 4.075, 23.399], [4.468, 1.866, 14.859], [4.931, 4.312, 23.499], [6.127, -0.381, 18.462], [10.512, 2.517, 16.084], [5.32, 8.23, 17.877], [5.304, 1.467, 17.508], [5.048, 0.41, 23.538], [8.955, -1.039, 23.541], [2.933, -0.425, 16.436], [4.169, -0.282, 19.194], [9.622, 8.618, 19.826], [2.845, 4.765, 18.055], [7.713, 6.003, 22.713], [2.149, 2.268, 21.93], [6.01, 6.025, 23.932], [0.729, 2.192, 23.518], [1.193, 8.597, 19.68], [1.062, 5.376, 15.636], [1.431, 9.15, 17.693], [2.804, 7.671, 17.628], [6.929, 6.841, 18.687], [9.145, -0.217, 21.115], [9.529, 3.98, 17.542], [10.306, 7.783, 23.334], [1.395, 0.673, 18.391], [1.119, 4.049, 17.047], [2.529, 2.461, 16.825], [6.201, 2.251, 15.863], [8.772, 6.761, 24.106], [9.058, 4.885, 21.568], [9.921, 3.812, 23.093], [6.438, 0.659, 22.106], [3.37, 1.471, 18.494], [3.462, 0.819, 22.457], [5.642, 4.099, 21.684], [7.474, 0.929, 19.138], [3.077, 3.725, 22.936], [3.726, 9.201, 23.698], [9.23, 7.716, 21.624], [7.133, 2.581, 21.951], [7.358, 8.822, 19.62], [3.996, 8.274, 21.3], [8.08, 2.419, 16.454], [11.004, 5.472, 23.579], [4.921, 7.639, 23.168], [3.96, 8.071, 15.973], [0.754, 7.111, 14.858], [5.378, 2.36, 24.013], [6.239, 9.22, 23.659], [8.766, 1.999, 22.997], [9.074, 6.836, 19.08], [0.76, 4.979, 18.961], [9.197, 4.756, 19.492], [2.595, 5.95, 20.172], [10.133, 0.504, 22.876], [7.794, 8.799, 14.518], [0.954, -0.945, 23.486], [3.011, 2.436, 20.074], [2.763, 1.208, 15.277], [7.575, -1.181, 22.033], [3.883, 7.565, 19.412], [9.815, 1.713, 19.004], [3.624, 6.053, 23.394], [2.435, -1.077, 21.965], [10.856, 8.23, 16.363], [2.041, 5.53, 22.187], [6.546, 7.474, 21.765], [1.149, 0.503, 21.422], [0.853, 3.871, 21.542], [1.583, 7.499, 22.302], [7.091, 6.467, 14.291], [9.377, 7.128, 14.124], [2.124, 5.217, 19.088], [0.932, 7.994, 11.988], [7.354, 4.974, 19.097], [9.95, -0.55, 18.256], [5.275, 6.35, 19.62], [1.893, 0.46, 13.62], [9.323, 2.909, 16.634], [6.783, -0.757, 15.229], [7.119, 6.31, 16.717], [2.592, 7.811, 14.599], [6.283, 4.289, 15.37], [7.134, -0.724, 16.718], [8.111, 7.442, 14.335], [6.339, 5.805, 15.51], [8.281, 2.793, 20.293], [5.367, 9.186, 15.022], [6.882, 0.653, 14.687], [10.526, 0.662, 18.561], [3.62, 2.36, 11.477], [3.02, 3.355, 12.219], [8.488, 1.72, 19.45]]}, "run_times": ["melt and quench of 2 cells with the learned potential PET-MAD, 64 runs (166 atoms): 1,981 to 5,864 s each on 4 vCPUs (AMD EPYC, Intel Xeon).", "r²SCAN relaxation, 127 runs (166 atoms): 99 to 917 s each on 16 vCPUs (AMD EPYC, Intel Xeon).", "HSE06 single point, 4 runs (166 atoms): 399 to 1,049 s each on 16 vCPUs (AMD EPYC, Intel Xeon)."]}